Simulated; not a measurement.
{"formula": "NaPb2MnF11", "space_group": "C2/m", "property": "magnetic ordering temperature, exchange couplings and magnons", "method": {"name": "r²SCAN+U (U = 1.7 eV on Mn) fit to collinear orders' energies, with a classical Monte Carlo", "program": "The DFT code and UppASD 6.0.2", "known_error": "On oxides and fluorides with a U it was mostly too low, and came within a quarter of the measured ordering temperature for 7 of 9 in our first test but only 1 of 11 in a second, where it gave 0.1 to 2 times the measured one, and it was far too high for a ferromagnetic iodide."}, "notes": ["The couplings are from the energies of collinear orders, with the relaxed crystal held. 10 runs were made, in cells of up to 30 atoms. The k-meshes have 48 to 56 points.", "They are fitted to E = −Σ J e·e over pairs of unit vectors, so a positive J favours parallel spins. There are 5 couplings, out to 9.2 Å, which take in those of longer bonds. They have as many terms as there are energies, so nothing tests the fit.", "The magnons are from linear spin-wave theory without anisotropy.", "The Curie–Weiss temperature is much rougher than an ordering temperature, and can have the wrong sign where couplings compete.", "A coupling's neighbours are the number of such pairs that an atom of its first site has, on average.", "With the same couplings, quantum spins S would have mean-field and Curie–Weiss temperatures (S + 1)/S times as large as these classical ones.", "With a U the couplings and magnons may still be too strong. Classical spins order too low, which can hide that in the temperature.", "The values leave out spin–orbit coupling.", "The remaining notes are on the crystal's structure and ground state.", "In our tests on five chlorides and bromides, the gap in r²SCAN with a U was up to 1.5 eV too narrow. We have tested no fluoride, whose gap may be several eV too narrow.", "r²SCAN+U can choose the wrong magnetic order, or give one to a crystal that really has none."], "caution": "The crystal's structure or ground state is in some doubt; see the notes after the results.", "structure": {"cell": {"a": 9.324, "b": 6.843, "c": 8.013, "beta": 116.55}, "sites": [["Na", "2a", 0, 0, 0], ["Pb", "4i", 0.4958, 0, 0.7665], ["Mn", "2c", 0, 0, 0.5], ["F", "2d", 0, 0.5, 0.5], ["F", "4g", 0, 0.3233, 0], ["F", "4i", 0.2477, 0, 0.6488], ["F", "4i", 0.2622, 0, 0.1045], ["F", "8j", 0.0154, 0.1988, 0.31]], "relaxed_in": "r²SCAN+U (U = 1.7 eV on Mn)", "starting_structure": "a calculated one from the Open Quantum Materials Database"}, "values": {"neel_temperature_K": 48, "mean_field_temperature_K": 91, "curie_weiss_temperature_K": -114, "model_keeps_the_order": true, "magnon_bandwidth_meV": 10, "fastest_magnon_speed_km_per_s": 7.1, "slowest_magnon_speed_km_per_s": 1.3, "mean_spins_with_what_they_induce_μB": {"Mn": 5.0}, "chief_couplings": [{"pair": "Mn–Mn", "distance_Å": 5.78, "neighbours": 4, "spins": "opposed", "J_meV": -6.2}, {"pair": "Mn–Mn", "distance_Å": 6.84, "neighbours": 2, "spins": "parallel", "J_meV": -0.76}, {"pair": "Mn–Mn", "distance_Å": 8.01, "neighbours": 2, "spins": "parallel", "J_meV": -0.57}, {"pair": "Mn–Mn", "distance_Å": 8.01, "neighbours": 4, "spins": "opposed", "J_meV": -0.45}, {"pair": "Mn–Mn", "distance_Å": 9.18, "neighbours": 2, "spins": "parallel", "J_meV": -0.15}]}, "ground_state": {"method": "r²SCAN+U", "program": "dft", "energy_above_hull_meV_per_atom": 82, "magnetic_order": "antiferromagnetic"}, "notes_on_the_results": {"notes": ["All of one atom's couplings add up to: Mn +23.6 meV. In such a sum each counts as positive where it favours this order. In the model, parallel spins lie 27 meV per spin above this order, with the structure held.", "In the model this order is stable against every small turn, so no spiral, canting or other order lies lower.", "The remaining notes are on the crystal's structure and ground state.", "The crystal's relaxation moved far from the starting structure."]}, "run_times": {"this_property": ["r²SCAN+U single point, 10 runs (30 atoms, spin-polarised): from 17 s (48 k-points) to 46 s (56 k-points) on 16 vCPUs (Intel Xeon), summing to 4.3 min.", "UppASD, classical Heisenberg Monte Carlo temperature scan with the model's ground state and spin waves (2 spins and 14 couplings per cell, supercells of some thousands of spins): 21 s on 16 vCPUs (AMD EPYC).", "Together these used 75 vCPU-minutes."]}}